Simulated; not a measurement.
{"formula": "Ba2CaRuO6", "space_group": "Fm-3m", "property": "orbital make-up of the electronic states", "method": {"name": "r²SCAN, with Löwdin's projections of the states", "program": "our DFT code", "known_error": "In our tests on 61 crystals, our DFT code and VASP agreed within 0.05 eV on a centre and 1 point on a share nine times in ten, but another choice of orbitals often changes a share by 10 to 60% of itself, and typically moves a centre by 0.1 eV, or by 0.3 for an early metal's d and 0.7 for a metal's p."}, "notes": ["Our DFT code projects the states on free atoms' orbitals, made orthogonal by Löwdin's method, and our own script averages over energy, so counts and shares are approximate.", "A shell's centre is the mean energy of the middle 80% of its filled states, over all its element's atoms, and its marks are the means around their 10% and 90% points. Its count includes its share of the bonds, so a formally empty shell has one too.", "What a shell has below the lowest energy that is counted, as in the 2s bands of N, O and F, is left out, so its count can be short.", "Energies are from the Fermi level, and states are counted down to −12 eV, or −17 for Ba 5p. A shell may have gaps between its marks, so its centre is a mean and needn't be a level. Weight in a distant band can pull a mark far out, and the centre too.", "Densities of states are of both spins, and are converged to about 5%, except beside narrow peaks and in dips. Those at the Fermi level are averaged over about 0.1 eV, so beside a steep edge they take in its tail.", "The rest of the states lies in shells that aren't named, such as most elements' outer s, or in no orbital, as between the atoms. Most metals' empty p shells aren't projected on, so their neighbours' counts and shares take in part of that weight.", "The empty d shells of Ba and Ca are projected on for the shares, and not for the counts.", "The d shells of Ba and Ca are wide enough to take in part of the neighbours' states, so their weight at the Fermi level can be too high.", "These states are calculated without spin–orbit coupling, which would split Ba 5p.", "The remaining notes are on the crystal's structure and ground state.", "Without a U, r²SCAN can turn an insulating oxide or halide with moments into a metal.", "r²SCAN can give a metal moments that are too large, or that the real one lacks, and can choose the wrong order."], "caution": "The crystal's structure or ground state is in some doubt; see the notes after the results.", "structure": {"cell": {"a": 8.343}, "sites": [["Ba", "8c", 0.25, 0.25, 0.25], ["Ca", "4a", 0, 0, 0], ["Ru", "4b", 0.5, 0.5, 0.5], ["O", "24e", 0.2707, 0, 0]], "relaxed_in": "r²SCAN", "starting_structure": "a calculated one from the Open Quantum Materials Database"}, "values": {"filled_shells": {"Ba 5p": {"electrons_per_atom": 5.9, "centre_eV": -11.43, "lower_mark_eV": -11.7, "upper_mark_eV": -10.9}, "Ru 4d": {"electrons_per_atom": 5.4, "centre_eV": -4.92, "lower_mark_eV": -5.8, "upper_mark_eV": -0.9}, "O 2p": {"electrons_per_atom": 5.1, "centre_eV": -2.52, "lower_mark_eV": -5.2, "upper_mark_eV": -1.0}}, "states_at_the_fermi_level_per_eV_per_atom": 0.6, "mean_states_per_eV_per_atom_in_ranges_from_the_fermi_level": {"−1.5 to 0 eV": 0.59, "−0.3 to 0 eV": 0.48, "0 to 0.3 eV": 0.33, "0 to 1.5 eV": 0.26}, "shares_at_the_fermi_level_percent": {"O 2p": 54, "Ru 4d": 38, "Ba 5d": 4, "Ca 3d": 1, "the rest": 3}, "states_at_the_fermi_level_per_eV_per_atom_of_its_element": {"Ba 5d": 0.12, "Ca 3d": 0.044, "Ru 4d": 2.31, "O 2p": 0.54}}, "ground_state": {"method": "r²SCAN", "program": "our DFT code", "energy_above_hull_meV_per_atom": 0, "magnetic_order": "ferromagnetic"}, "notes_on_the_results": {"notes": ["Within 1.5 eV of the Fermi level the density of states, per eV and atom and averaged over about 0.1 eV, is highest (1.43) at the lower end of that range. Unaveraged, it is under 0.002, as in a gap or a very light band, from about +0.23 to +0.53 eV.", "The remaining notes are on the crystal's structure and ground state.", "The Ru ions lie on a symmetry axis and, by a rough count from the net moment, may have their d level partly filled. Uniform strains that split it led to no clearly lower state, but no run started from a Jahn–Teller distortion that alternates from ion to ion. So r²SCAN could have missed a gap that needs such a distortion, or an order of the orbitals or charges.", "The ground state leaves out spin–orbit coupling, which is strong on Ru, and can change or remove the moments, and with them the order and any gap."]}, "run_times": {"this_property": ["Our DFT code, r²SCAN single point with density of states, 2 runs (10 atoms, 8×8×8 k-mesh, 14×14×14 k-mesh for the density of states, spin-polarised): 17 to 21 s each on 16 vCPUs (AMD EPYC).", "Of these, the runs added for the analysis of the shells (methods run: r²SCAN) used 4.5 vCPU-minutes.", "Of these, the runs added for the analysis of the Fermi level (methods run: r²SCAN) used 5.6 vCPU-minutes.", "A calculation may also rest on runs that weren't added for it."]}}